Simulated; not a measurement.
{"formula": "MnNi14Zn", "space_group": "Amm2", "property": "orbital make-up of the electronic states", "method": {"name": "r²SCAN, with Löwdin's projections of the states", "program": "our DFT code", "known_error": "In our tests on 61 crystals, our DFT code and VASP agreed within 0.05 eV on a centre and 1 point on a share nine times in ten, but another choice of orbitals often changes a share by 10 to 60% of itself, and typically moves a centre by 0.1 eV, or by 0.3 for an early metal's d and 0.7 for a metal's p."}, "notes": ["Our DFT code projects the states on free atoms' orbitals, made orthogonal by Löwdin's method, and our own script averages over energy, so counts and shares are approximate.", "A shell's centre is the mean energy of the middle 80% of its filled states, over all its element's atoms, and its marks are the means around their 10% and 90% points. Its count includes its share of the bonds, so a formally empty shell has one too.", "In our tests against measurement (in arXiv:1505.05245 and arXiv:2007.11150), r²SCAN put the d states of Zn and Cd 1.6 to 3.2 eV too high.", "Energies are from the Fermi level, and states are counted down to −12 eV, or −17 for Zn 3d. A shell may have gaps between its marks, so its centre is a mean and needn't be a level. Weight in a distant band can pull a mark far out, and the centre too.", "Densities of states are of both spins, and are converged to about 5%, except beside narrow peaks and in dips. Those at the Fermi level are averaged over about 0.1 eV, so beside a steep edge they take in its tail.", "The rest of the states lies in shells that aren't named, such as most elements' outer s, or in no orbital, as between the atoms. Most metals' empty p shells aren't projected on, so their neighbours' counts and shares take in part of that weight.", "The remaining notes are on the crystal's structure and ground state.", "r²SCAN can give a metal moments that are too large, or that the real one lacks, and can choose the wrong order."], "values": {"filled_shells": {"Mn 3d": {"electrons_per_atom": 5.7, "centre_eV": -2.85, "lower_mark_eV": -4.9, "upper_mark_eV": -1.0}, "Ni 3d": {"electrons_per_atom": 8.8, "centre_eV": -2.27, "lower_mark_eV": -4.2, "upper_mark_eV": -0.7}, "Zn 3d": {"electrons_per_atom": 9.9, "centre_eV": -7.61, "lower_mark_eV": -7.7, "upper_mark_eV": -6.9}}, "states_at_the_fermi_level_per_eV_per_atom": 0.99, "mean_states_per_eV_per_atom_in_ranges_from_the_fermi_level": {"−1.5 to 0 eV": 1.75, "−0.3 to 0 eV": 0.97, "0 to 0.3 eV": 1.04, "0 to 1.5 eV": 0.62}, "shares_at_the_fermi_level_percent": {"Ni 3d": 88, "Mn 3d": 1, "the rest": 10}, "states_at_the_fermi_level_per_eV_per_atom_of_its_element": {"Mn 3d": 0.22, "Ni 3d": 1.0, "Zn 3d": 0.015}}, "structure": {"cell": {"a": 8.121, "b": 4.981, "c": 8.571}, "sites": [["Mn", "2a", 0, 0, 0], ["Ni", "2b", 0.5, 0, 0.1664], ["Ni", "2b", 0.5, 0, 0.6657], ["Ni", "4c", 0.2503, 0, 0.3324], ["Ni", "4c", 0.2519, 0, 0.8327], ["Ni", "4d", 0, 0.2502, 0.7491], ["Ni", "4e", 0.5, 0.2505, 0.9143], ["Ni", "8f", 0.2541, 0.2494, 0.0835], ["Zn", "2a", 0, 0, 0.5014]], "relaxed_in": "r²SCAN", "starting_structure": "a calculated one from the Alexandria database"}, "ground_state": {"method": "r²SCAN", "program": "our DFT code", "energy_above_hull_meV_per_atom": 46, "magnetic_order": "ferromagnetic"}, "notes_on_the_results": {"notes": ["Within 1.5 eV of the Fermi level the density of states, per eV and atom and averaged over about 0.1 eV, is highest (2.88) at −1.10 eV. Within 1.5 eV of the Fermi level it is lowest (0.34) at +1.00 eV."]}, "run_times": {"this_property": ["Our DFT code, r²SCAN single point with density of states (16 atoms, 320 k-points, 1,800-point k-mesh for the density of states, spin-polarised): 3.7 min on 16 vCPUs (AMD EPYC)."]}}